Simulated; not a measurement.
{"formula": "Sr4Zn6F19", "space_group": "I23", "property": "electric field gradients and quadrupole couplings", "method": {"name": "r²SCAN", "program": "dft", "known_error": "In our tests on 74 crystals, 83 quadrupole couplings of various elements lay typically 10% from the measured ones, and within 25% four times in five, though small ones can be far off."}, "notes": ["The gradients are for atoms at rest. Vzz is the tensor's principal value of largest size. A coupling is the size of eQVzz/h, for the isotope's tabulated quadrupole moment Q (Stone, IAEA, INDC(NDS)-0833, 2021). A site's number counts its element's sites in the structure's order."], "caution": "Some of these results are doubtful; see the notes after them.", "values": {"sites": {"Sr": {"Vzz_1e21_V_per_m2": 0.34, "asymmetry": 0.0, "isotope": "87Sr", "quadrupole_coupling_size_MHz": 2.51, "highest_NQR_line_MHz": 0.419}, "Zn": {"Vzz_1e21_V_per_m2": 3.55, "asymmetry": 0.58, "Vzz_axis": "along ⟨100⟩", "isotope": "67Zn", "quadrupole_coupling_size_MHz": 10.5, "highest_NQR_line_MHz": 2.96}, "F1": {"Vzz_1e21_V_per_m2": 0.0}, "F2": {"Vzz_1e21_V_per_m2": -5.25, "asymmetry": 0.37}, "F3": {"Vzz_1e21_V_per_m2": 3.88, "asymmetry": 0.72}}}, "structure": {"cell": {"a": 9.11}, "sites": [["Sr", "8c", 0.1629, 0.1629, 0.1629], ["Zn", "12e", 0.166, 0.5, 0], ["F", "2a", 0, 0, 0], ["F", "12d", 0.341, 0, 0], ["F", "24f", 0.0535, 0.2866, 0.6856]], "relaxed_in": "r²SCAN", "starting_structure": "a calculated one from the Alexandria database"}, "ground_state": {"method": "r²SCAN", "program": "dft", "energy_above_hull_meV_per_atom": 84, "magnetic_order": "none"}, "notes_on_the_results": {"notes": ["At Sr, F2 and F3, a coarser mesh of k-points may change the gradient by up to a quarter, or by 0.04 × 10²¹ V/m² where it is small.", "The remaining notes are on the crystal's structure and ground state.", "The ground state's Fermi level lies about 1.0 eV above a gap of about 5.1 eV, with 1 electron between them for every 29 atoms.", "In our runs, under 1% of the halogen-rich crystals that began from a measured structure were metals without moments. So the real crystal may distort, split its valences or take moments, and have a gap, though HSE06 seldom opened one in such a metal's own structure."]}, "run_times": {"this_property": ["r²SCAN single point with electric field gradients, 2 runs (29 atoms): 14 s (6×6×6 k-mesh) and 15 s (256 k-points) on 16 vCPUs (AMD EPYC)."]}}